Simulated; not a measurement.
{"formula": "RbCr2Se4", "space_group": "C2/m", "property": "magnetic ground state among collinear orders", "method": {"name": "r²SCAN+rVV10", "program": "dft", "known_error": "On metals of V to Ni other than oxides and halides in our tests, it told rightly whether a magnet has a net moment or is an antiferromagnet in 82 of 96, made strong magnets' net moments 14% too large on average, and gave moments to 13 of 22 that have no magnetic order. Its competing phases and elements may have used any of our builds. Put on one zero, their energies agreed within 0.13 meV per atom in nine of ten, but about one magnetic run in fifty ended in another state."}, "notes": ["The moments are spins alone, and a site's is that within a sphere whose radius is about 0.4 of its atom's shortest bond.", "A label such as Se1 counts that element's sites, in the structure's order.", "The polarisation is averaged over about 0.1 eV.", "Moments that are too large can reverse the polarisation's sign, as they do in iron.", "In our tests, without rVV10, r²SCAN made most magnetic metals' net moments too large, a few by over half. A weak moment can be several times too large, and even a large one may not be real.", "Without a U, r²SCAN+rVV10 can turn an insulating sulfide or selenide with moments into a metal, as r²SCAN did GaV₄S₈ in our tests, though most such metals had no gap in HSE06 either."], "caution": "Some of these results are doubtful; see the notes after them.", "values": {"magnetic_order": "ferromagnetic", "kind_of_order_is_decided_in_this_method": false, "net_moment_μB_per_formula_unit": 5.29, "magnetisation_T": 0.34, "site_moments_μB": {"Cr": 2.81, "Se1": -0.17, "Se2": -0.16}, "spin_polarisation_at_fermi_level_percent": 67, "list_of_orders": [{"order": "parallel spins", "energy_meV_per_magnetic_atom": 0}, {"order": "spins opposed in none of the Cr–Cr pairs at 3.48 Å, none at 3.63 Å and all at 8.23 Å", "energy_meV_per_magnetic_atom": 1.5}, {"order": "spins opposed in all of the Cr–Cr pairs at 3.48 Å, none at 3.63 Å and none at 8.23 Å", "energy_meV_per_magnetic_atom": 22}, {"order": "spins opposed in all of the Cr–Cr pairs at 3.48 Å, none at 3.63 Å and all at 8.23 Å", "energy_meV_per_magnetic_atom": 22}]}, "structure": {"cell": {"a": 17.399, "b": 3.64, "c": 6.101, "beta": 108.45}, "sites": [["Rb", "2a", 0, 0, 0], ["Cr", "4i", 0.2509, 0, 0.258], ["Se", "4i", 0.1607, 0, 0.5076], ["Se", "4i", 0.3348, 0, 0.9906]], "relaxed_in": "r²SCAN+rVV10", "starting_structure": "a calculated one from the Alexandria database"}, "ground_state": {"method": "r²SCAN+rVV10", "program": "dft", "energy_above_hull_meV_per_atom": 34}, "notes_on_the_results": {"notes": ["By their coarse meshes of k-points, the list's energies can be several meV off.", "The magnetic order is undecided, since the lowest states are too close to rank with confidence. One of them has opposed spins and no net moment, and the values are for another.", "This is the lowest state found from 13 collinear starts. The list's distances and energies, per Cr, are from rougher runs with fewer k-points, on the structure relaxed from parallel spins. With the full k-points, and relaxed only where that promised a gain, the best other state lies 1.0 meV per Cr higher. The list leaves out further states, from +37 up."]}}